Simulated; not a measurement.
{"formula": "BaPb", "space_group": "Cmcm", "property": "Bader charges", "method": {"name": "r²SCAN, with Bader's analysis of the density", "program": "our DFT code", "known_error": "In our tests on over 100 crystals, our DFT code's and VASP's mean charges of an element differed by 0.01 e in the median, and by about 0.3 e at most, in perchlorates, where our DFT code's match a calculation with all the electrons."}, "notes": ["A Bader charge is not an oxidation state: in a salt it's usually smaller, and in an alloy it also counts how the atoms share the space.", "Our own script averages the atoms' charges, and gives any maximum of the density on a bond between two like atoms of a non-metal or metalloid to those atoms.", "Electrons between the atoms, as in an electride, count as an atom's unless the density has a maximum there.", "The values leave out spin–orbit coupling."], "structure": {"cell": {"a": 5.388, "b": 12.736, "c": 4.867}, "sites": [["Ba", "4c", 0, 0.1318, 0.25], ["Pb", "4c", 0, 0.422, 0.25]], "relaxed_in": "r²SCAN", "starting_structure": "a calculated one from the Materials Project"}, "values": {"mean_charges_e": {"Ba": 1.18, "Pb": -1.18}, "mean_basin_volumes_Å3": {"Ba": 33.5, "Pb": 50.0}}, "ground_state": {"method": "r²SCAN", "program": "our DFT code", "energy_above_hull_meV_per_atom": 0, "magnetic_order": "none"}, "run_times": {"this_property": ["Our DFT code, r²SCAN single point with Bader charges (4 atoms, 1,280 k-points): 22 s on 4 vCPUs (AMD EPYC)."]}}